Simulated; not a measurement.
{"formula": "Ca", "space_group": "Fm-3m", "property": "the elastic constants, and the bulk, shear and Young's moduli", "method": {"name": "small strains, starting from the crystal as relaxed in PBE", "program": "our DFT code", "run_in": "PBE", "as_run": ["Our DFT code strained the relaxed crystal, in PBE."], "in_general": "The cell is strained slightly along each independent direction, its atoms are relaxed, and the elastic constants are read from the stresses, in the ground state's own method and magnetic order. The moduli are Hill's means for a dense polycrystal at 0 K. They say how a perfect crystal gives at first, and nothing of when it yields or breaks. Our DFT code, VASP or ABINIT gives the forces and stresses, and our own scripts fit the constants to them. Outside our DFT code they also relax the atoms, and they correct VASP's stress for its cutoff."}, "notes": ["Our DFT code strained the relaxed crystal, in PBE."], "caution": "Some of these results are doubtful; see the notes after them.", "values": {"bulk_modulus_in_GPa": 17, "shear_modulus_in_GPa": 8, "Young's_modulus_in_GPa": 21}, "structure": {"cell": {"a": 5.526}, "sites": [["Ca", "4a", 0, 0, 0]], "relaxed_in": "PBE", "starting_structure": "a measured one from the Crystallography Open Database"}, "notes_on_the_results": {"notes": ["Elastic constants in GPa (atoms relaxed under strains of about 2%): C₁₁ = 22.3, C₁₂ = 14.5, C₄₄ = 13.1.", "A polycrystal, by Hill's mean: bulk modulus 17.1 GPa, shear modulus 8.1 GPa, Young's modulus 20.9 GPa, Poisson's ratio 0.30. The crystal is so anisotropic that the mean is only a rough guide, since Reuss's and Voigt's bounds put the shear modulus between 6.7 and 9.4 GPa."]}, "run_times": {"this_calculation": ["Our DFT code, PBE relaxation in a fixed cell for the elastic constants, 2 runs (1 atom, 21×21×21 k-mesh, 1 step): 12 s each on 4 vCPUs (Intel Xeon)."]}}